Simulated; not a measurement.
{"formula": "MgV2O6", "space_group": "C2/m", "property": "point defect", "of": {"defect": "interstitial Mg"}, "method": {"name": "r²SCAN supercell at one k-point, searched from several starting structures in PBEsol, corrected for its size, and set against HSE06's band edges", "program": "VASP 6.6.1, with our DFT code for the band edges and the permittivity, and pydefect 0.10.1 for the correction", "known_error": "This sort of defect wasn't checked systematically, but donors' levels deeper than 0.1 eV were 0.4 eV from measured ones on average, and anion vacancies' 0.6 eV; formation energies were 0.5 eV off for Schottky and Frenkel pairs, nearly all in halides, and a like calculation of neutral oxygen vacancies was 0.8 eV off."}, "notes": ["Charges from +2 to 0 were calculated, in a supercell of 72 atoms whose images lie 9.7 Å apart. There, at one mean-value k-point, away from Γ, VASP relaxed five defect structures with PBEsol, and then, with r²SCAN, the best at each charge that the defect held. A relaxation stops, often at its first step in the second functional, once it is predicted to gain under 4 meV more in the first or 8 meV in the second, and that gain is counted. One that runs out of steps may have up to 50 meV left. The size correction (after Kumagai and Oba) uses a static permittivity of 8.1 to 19.4 by axis.", "Only its likeliest places were calculated, so a lower one may have been missed. Only the nearest neighbours are listed, so longer bonds may be left out. In such a compound of V, HSE06's gap may be too wide as well as too narrow, and the levels' depths err with it. The edges' error also passes into the formation energies of charged states, and of those with a shallow or localised carrier.", "The remaining notes are on the crystal's structure and ground state.", "A real form can lie above another if it is made at high pressure or temperature. DFT can also misrank two forms, as r²SCAN puts rutile above anatase, and hcp Co above bcc.", "In our tests on thirteen oxides of pentavalent V, the gap in r²SCAN was from 13% narrower than the measured one to 30% wider, and more often wider."], "caution": "Some of these results are doubtful; see the notes after them.", "values": {"host_band_gap_eV": 4.16, "stable_charges": [2, 1, 0], "further_charges_may_be_stable": true, "transition_levels": [{"charges": "+2/+1", "above_valence_band_eV": 2.81, "below_conduction_band_eV": 1.35}, {"charges": "+1/0", "above_valence_band_eV": null, "below_conduction_band_eV": null}], "formation_energy_with_fermi_level_at_valence_band_top_eV": {"+2": -3.21, "+1": -0.4, "0": null}, "formation_energy_with_fermi_level_in_mid_gap_eV": 0.95, "growth_for_these_energies": {"favours_the_defect": "most", "chemical_potentials_from_elements_at_0_K_eV": {"Mg": -5.26}, "in_equilibrium_with": ["solid Mg₂V₂O₇ from the Materials Project", "solid V₆O₁₃ from the Materials Project"]}, "opposite_growth": {"chemical_potentials_from_elements_at_0_K_eV": {"Mg": -5.54}, "in_equilibrium_with": ["O₂ gas at 1000 K and 1 bar", "solid V₂O₅ from our own calculations"], "adds_to_formation_energy_eV": 0.28}, "unpaired_electrons": {"+2": 0, "+1": 1}, "capture_of_a_carrier": {"charge_before": 1, "captures": "hole", "zero_phonon_line_eV": 2.81, "relaxation_energy_eV": 0.44, "mean_phonon_energy_meV": 92, "huang_rhys_factor": 4.8, "classical_barrier_to_nonradiative_capture_eV": 3.19, "emission_peak_if_radiative_eV": 2.37, "emission_width_at_300_K_eV": 0.49}}, "structure": {"cell": {"a": 9.327, "b": 3.439, "c": 6.784, "beta": 111.58}, "sites": [["Mg", "2a", 0, 0, 0], ["V", "4i", 0.1952, 0, 0.6596], ["O", "4i", 0.0416, 0, 0.7267], ["O", "4i", 0.3085, 0, 0.4364], ["O", "4i", 0.3488, 0, 0.8853]], "relaxed_in": "r²SCAN", "starting_structure": "a measured one from the Crystallography Open Database"}, "ground_state": {"method": "r²SCAN", "program": "our DFT code", "energy_above_hull_meV_per_atom": 13, "magnetic_order": "none"}, "notes_on_the_results": {"notes": ["Aligned by the mean electrostatic potential, HSE06's valence-band top lies 0.66 eV below r²SCAN's, and its conduction-band bottom 0.54 eV above r²SCAN's, whose gap is 2.95 eV with the supercell's settings. Unless it is said below, a deep level stays put while those edges move, so its depth changes by that edge's shift.", "The level (+1/0) isn't given: a further electron may well be held like the one before it, but this method can't show how deeply. It isn't known whether the defect can turn negative.", "At a charge of +2, it has 6 O at 1.94 to 2.21 Å. At a charge of +1, with one unpaired electron and 65% of the atoms' spin on two V, it has 6 O at 1.93 to 2.22 Å.", "From its element at 0 K, whatever else that would form, it costs 5.26 eV less.", "At a charge of +1 the defect can capture a hole from the valence-band top, which frees 2.81 eV. The atoms then move, by 0.9 amu^½ Å in mass-weighted distance, and give 0.44 eV to phonons, so the emission peaks at 2.37 eV. Of that relaxation, 0.23 eV is the correction for the cell's size, mostly for the ions' polarisation beyond it. The motion and its forces are only those within the cell. By the forces that set off that motion, the phonons' mean energy is 92 meV, and so the Huang–Rhys factor is 4.8. That makes the band 0.47 eV wide at half its height in the cold, and 0.49 eV at 300 K. The two states' parabolas cross 3.2 eV up, which is the classical barrier to capture without light. Any error in HSE06's gap passes into these energies. Stiff modes rule the phonons' mean energy, so the Huang–Rhys factor is a lower bound. The hole is taken from its band's edge, though by this method it first traps itself in this crystal, by 0.46 eV, which would lower the zero-phonon line by as much. In our tests in GaN, this method's emission peaks were 0.15 to 0.9 eV too low.", "These further numbers aren't settled. By r²SCAN's own states, at +2, +1 and 0, (+1/0) lies 0.45 eV inside the conduction band. A carrier in a wide orbital is counted from its band edge there, and moves with it from r²SCAN to HSE06. The energy of so spread an electron depends on the cell. At its one k-point, the perfect crystal's lowest empty level lies 0.00 eV above the conduction-band bottom.", "These numbers aren't settled, and are only for information. With the Fermi level at the valence-band top, the formation energy came out at 3.60 eV or less at a charge of 0. A bound isn't a run's energy, but that of the next charge with a weakly bound carrier added.", "O₂ is taken as no richer than at 1000 K and 1 bar, and all else is at 0 K. With the Fermi level less than 1.60 eV above the valence-band top its energy is below zero, so it would form until it had pushed the Fermi level back.", "The remaining notes are on the crystal's structure and ground state.", "The crystal lies 13 meV per atom above another structure of this formula, one built by analogy with a form of NiV₂O₆, in space group C2/c."]}, "run_times": {"this_property": ["Our DFT code, r²SCAN single point (9 atoms, 108 k-points): 7 s on 4 vCPUs (AMD EPYC).", "Our DFT code, HSE06 single point with band energies (9 atoms, 108 k-points, bands at 6 k-points): 45 s on 16 vCPUs (AMD EPYC).", "Our DFT code, r²SCAN single point with band energies (9 atoms, 240 k-points, bands at 4 k-points): 8 s on 4 vCPUs (AMD EPYC).", "Our DFT code, r²SCAN DFPT Γ-point phonons, permittivity and Born charges with their ground state (9 atoms, 108 k-points, 108-point k-mesh for the density and further k-points of its own for the field's response): 13 s on 16 vCPUs (AMD EPYC).", "pydefect, finite-size charge corrections, 7 runs: 2 to 3 s each on 4 vCPUs (Intel Xeon), summing to 16 s.", "Its runs, timed or not, include those on the perfect crystal, and any on an element, but not those behind its hull of competing phases."]}}